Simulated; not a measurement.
{"formula": "Sr2CoAsN", "space_group": "P4/mmm", "property": "magnetic ground state among collinear orders", "method": {"name": "r²SCAN", "program": "dft", "known_error": "On metals of V to Ni other than oxides and halides in our tests, it told rightly whether a magnet has a net moment or is an antiferromagnet in 82 of 96, made strong magnets' net moments 14% too large on average, and gave moments to 13 of 22 that have no magnetic order. Its competing phases and elements may have used any of our builds. Put on one zero, their energies agreed within 0.13 meV per atom in nine of ten, but about one magnetic run in fifty ended in another state."}, "notes": ["The moments are spins alone, and a site's is that within a sphere whose radius is about 0.4 of its atom's shortest bond.", "Plain r²SCAN's moments in the antiferromagnetic metals that we tested were about right where the measured ones are large, but 1 to 2 μB too high where those are about 2 μB or less. Plain r²SCAN also gives moments, small or large, to many metals that have no magnetic order.", "r²SCAN puts the magnetic metals Cr, Fe and Co too low in energy beside many of their compounds, so this crystal's energy above the hull may be too high."], "caution": "Some of these results are doubtful; see the notes after them.", "structure": {"cell": {"a": 5.475, "c": 3.56}, "sites": [["Sr", "2e", 0, 0.5, 0.5], ["Co", "1a", 0, 0, 0], ["As", "1c", 0.5, 0.5, 0], ["N", "1b", 0, 0, 0.5]], "relaxed_in": "r²SCAN", "starting_structure": "a calculated one from the Alexandria database"}, "values": {"magnetic_order": "antiferromagnetic", "kind_of_order_is_decided_in_this_method": true, "net_moment_μB_per_formula_unit": 0.0, "site_moments_μB": {"Co": [1.62, -1.62]}, "list_of_orders": [{"order": "spins opposed in all of the Co–Co pairs at 3.66 Å and all at 5.41 Å", "energy_meV_per_magnetic_atom": -208}, {"order": "the ground state's order (spins opposed in all of the Co–Co pairs at 3.66 Å and none at 5.41 Å)", "energy_meV_per_magnetic_atom": -206}, {"order": "spins opposed in all of the Co–Co pairs at 3.66 Å and 1/4 at 5.41 Å", "energy_meV_per_magnetic_atom": -195}, {"order": "spins opposed in all of the Co–Co pairs at 3.66 Å and 3/4 at 5.41 Å", "energy_meV_per_magnetic_atom": -194}, {"order": "parallel spins", "energy_meV_per_magnetic_atom": 0}]}, "ground_state": {"method": "r²SCAN", "program": "dft", "energy_above_hull_meV_per_atom": 61}, "notes_on_the_results": {"notes": ["By their coarse meshes of k-points, the list's energies can be several meV off.", "Spins are opposed in all of the Co–Co pairs at 3.56 Å. The spins form alternating (001) layers, 3.6 Å apart. The pairs that N bridges at over 140° are Co–N–Co at 3.56 Å (180°), all opposed.", "This is the lowest state found from 11 collinear starts. The list's distances and energies, per Co, are from rougher runs with fewer k-points, on the structure relaxed from parallel spins. With the two compared states relaxed and with the full k-points, this state lies 252 meV per Co below parallel spins. The order that is lowest in the list ends 1.1 meV per Co above this one. The list leaves out further states, from −172 up."]}}